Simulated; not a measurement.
{"formula": "KBaGaF6", "space_group": "P312", "property": "spin–orbit splittings at the band edges", "method": {"name": "r²SCAN with spin–orbit coupling", "program": "dft", "known_error": "In our tests on 11 semiconductors with no atom heavier than tellurium, r²SCAN's split-off energies were typically 5% under the measured ones (in Carrier and Wei, arXiv:cond-mat/0403409), while its gaps are usually too narrow, and its spin splittings have had only one test against measurement (Sakano et al., arXiv:1205.3005)."}, "notes": ["The bands, and so the gap, were made self-consistent with spin–orbit coupling, with no atom moved.", "The remaining notes are on the crystal's structure and ground state.", "The gap of a halide in r²SCAN is typically 25 to 35% too narrow, by our tests."], "values": {"r²SCAN_gap_without_the_coupling_eV": 6.79, "r²SCAN_gap_with_the_coupling_eV": 6.79, "valence_top_at": "Γ", "conduction_bottom_at": "Γ", "valence_spin_splitting_meV": 0, "valence_spin_splitting_coefficient_α_eV_Å": "under 0.05", "conduction_spin_splitting_meV": 0, "conduction_spin_splitting_coefficient_α_eV_Å": "under 0.05"}, "structure": {"cell": {"a": 5.949, "c": 5.185}, "sites": [["K", "1a", 0, 0, 0], ["Ba", "1d", "1/3", "2/3", 0.5], ["Ga", "1e", "2/3", "1/3", 0], ["F", "6l", 0.413, 0.0631, 0.7887]], "relaxed_in": "r²SCAN", "starting_structure": "a calculated one from the Alexandria database"}, "ground_state": {"method": "r²SCAN", "program": "dft", "energy_above_hull_meV_per_atom": 72, "magnetic_order": "none"}, "notes_on_the_results": {"notes": ["Without the coupling, neither edge is a threefold level that lies clear of the other bands, so no split-off energy is given.", "Spins at the valence edge: the band's two branches lie within 1 meV of each other. Near Γ they have no splitting that is linear in k, or one with a coefficient under 0.05 eV Å. The fit gives about 0.017, which is too small to be resolved here.", "Spins at the conduction edge: the band's two branches lie within 1 meV of each other. Near Γ they have no splitting that is linear in k, or one with a coefficient under 0.05 eV Å."]}, "run_times": {"this_property": ["r²SCAN+SOC single point with band energies (9 atoms, 80 k-points, with a search for the band edges over many further k-points): 18 s on 16 vCPUs (Intel Xeon)."]}}